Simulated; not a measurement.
{"formula": "BaCaSn2", "space_group": "Cmcm", "property": "Mössbauer parameters", "of": {"nucleus": "119Sn"}, "method": {"name": "r²SCAN", "program": "dft", "known_error": "In our tests its isomer shifts missed 27 measured ones by 0.12 mm/s on average, and its splittings were typically a quarter off, and too large for tin(II)."}, "notes": ["The parameters are for atoms at rest. Velocities are for the γ ray of 23.87 keV. The splitting has the sign of eQVzz, for the excited level's tabulated quadrupole moment Q of −132 mb (Stone, IAEA, INDC(NDS)-0833, 2021).", "The isomer shift is against CaSnO₃ or SnO₂, from the density at the nucleus by a straight line that is fitted to the measured shifts of 27 sites. How well it ranks similar crystals hasn't been tested.", "Spin–orbit coupling is left out, which can move the gradients at and beside Sn. In our tests it moved some heavy elements' by next to nothing, and Bi's in Bi₂Se₃ by over half."], "structure": {"cell": {"a": 5.262, "b": 13.88, "c": 7.507}, "sites": [["Ba", "4c", 0, 0.0578, 0.25], ["Ca", "4c", 0, 0.7827, 0.25], ["Sn", "8f", 0, 0.3939, 0.0558]], "relaxed_in": "r²SCAN", "starting_structure": "a calculated one from the Alexandria database"}, "values": {"sites": {"Sn": {"isomer_shift_mm_per_s": 2.03, "quadrupole_splitting_mm_per_s": 1.68, "Vzz_1e21_V_per_m2": -19.1, "asymmetry": 0.64, "Vzz_axis": "along a"}}}, "ground_state": {"method": "r²SCAN", "program": "dft", "energy_above_hull_meV_per_atom": 35, "magnetic_order": "none"}, "notes_on_the_results": {"notes": ["By Löwdin's projections, Sn's valence shell holds 1.42 s and 3.02 p electrons, of which the p orbital along the axis of Vzz holds 1.20 electrons, and the two across it 0.91 each on average. These counts move charge from anions to cations, so they compare only between sites with like neighbours, and to about 0.03 electron. In our tests such counts followed large changes of a gradient, but not always those of about 10%. In a few test crystals an s electron was worth about +3.6 mm/s of shift, and a p electron −0.4."]}, "run_times": {"this_property": ["r²SCAN single point with electric field gradients, 2 runs (8 atoms): 13 s (756 k-points) and 23 s (1,536 k-points) on 16 vCPUs (AMD EPYC).", "r²SCAN single point (8 atoms, 320 k-points): 43 s on 4 vCPUs (AMD EPYC).", "Together these used 12 vCPU-minutes."]}}